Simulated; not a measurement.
{"formula": "Sr2Pt4ZnSi3", "space_group": "P-4m2", "property": "plasma frequency and Fermi velocity", "method": {"name": "r²SCAN", "program": "The DFT code and BoltzTraP2 26.3.1", "known_error": "In our tests on 28 metals, its plasma frequencies missed the measured ones by 13% in the median and were mostly too high, most of all in the magnets Fe and FeSn, at 1.7 and 2.6 times the measured."}, "notes": ["BoltzTraP2 interpolated the bands from 288 irreducible k-points. The sums over the Fermi surface are at 300 K, without spin–orbit coupling. The plasma frequency is Drude's, unscreened. All electrons are taken to have one mean free path λ, which isn't calculated. Correlations that make electrons heavier are left out."], "values": {"plasma_frequency_eV": 4.37, "rms_fermi_velocity_1e5_m_per_s": 5.21, "resistivity_times_mean_free_path_1e-16_ohm_m2": 14.6, "lowest_plasma_frequency_eV": 3.09, "highest_plasma_frequency_eV": 4.89, "resistivity_times_mean_free_path_along_best_axis_1e-16_ohm_m2": 11.8, "resistivity_times_mean_free_path_along_worst_axis_1e-16_ohm_m2": 27.4}, "structure": {"cell": {"a": 4.348, "c": 9.829}, "sites": [["Sr", "2g", 0, 0.5, 0.2534], ["Pt", "1a", 0, 0, 0], ["Pt", "1b", 0.5, 0.5, 0], ["Pt", "2g", 0, 0.5, 0.6309], ["Zn", "1c", 0.5, 0.5, 0.5], ["Si", "1d", 0, 0, 0.5], ["Si", "2g", 0, 0.5, 0.8769]], "relaxed_in": "r²SCAN", "starting_structure": "a calculated one from the Alexandria database"}, "ground_state": {"method": "r²SCAN", "program": "dft", "energy_above_hull_meV_per_atom": 13, "magnetic_order": "none"}, "notes_on_the_results": {"notes": ["The plasma frequency is 4.89 eV in the ab plane and 3.09 along c, with a root mean square of 4.37. On their own k-mesh, these sums have 0.50 states per eV and atom at the Fermi level.", "The resistivity times λ is 11.8 × 10⁻¹⁶ Ω m² in the ab plane and 27.4 along c, with a harmonic mean of 14.6."]}, "run_times": {"this_property": ["r²SCAN single point with band energies (10 atoms, 256 k-points, bands at 50 k-points): 30 s on 4 vCPUs (AMD EPYC).", "r²SCAN single point with band energies, 4 runs (10 atoms, 256 k-points): from 18 s (bands at 288 k-points) to 25 s (bands at 320 k-points) on 16 vCPUs (AMD EPYC), summing to 83 s.", "BoltzTraP2, band interpolation and Boltzmann transport, 3 runs (10 atoms, 8 bands): from 5 s (50 irreducible k-points) to 9 s (288 irreducible k-points) on 4 vCPUs (AMD EPYC), summing to 21 s.", "Together these used 26 vCPU-minutes."]}}